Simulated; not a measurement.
{"formula": "Ba3Ag2Ga4", "space_group": "C2/m", "property": "Bader charges", "method": {"name": "r²SCAN, with Bader's analysis of the density", "program": "our DFT code", "known_error": "In our tests on over 100 crystals, our DFT code's and VASP's mean charges of an element differed by 0.01 e in the median, and by about 0.3 e at most, in perchlorates, where our DFT code's match a calculation with all the electrons."}, "notes": ["Sites are numbered by element in the order of the structure's list, and are given only where an element's atoms differ by 0.05 e or more.", "A Bader charge is not an oxidation state: in a salt it's usually smaller, and in an alloy it also counts how the atoms share the space.", "Our own script averages the atoms' charges, and gives any maximum of the density on a bond between two like atoms of a non-metal or metalloid to those atoms.", "Electrons between the atoms, as in an electride, count as an atom's unless the density has a maximum there."], "caution": "The crystal's structure or ground state is in some doubt; see the notes after the results.", "values": {"mean_charges_e": {"Ba": 1.16, "Ag": -0.68, "Ga": -0.53}, "charges_of_unlike_sites_e": {"Ba1": 1.2, "Ba2": 1.13, "Ga1": -0.68, "Ga2": -0.37}, "mean_basin_volumes_Å3": {"Ba": 31.5, "Ag": 27.8, "Ga": 27.6}}, "structure": {"cell": {"a": 12.305, "b": 4.455, "c": 9.624, "beta": 99.08}, "sites": [["Ba", "2a", 0, 0, 0], ["Ba", "4i", 0.3887, 0, 0.6101], ["Ag", "4i", 0.3148, 0, 0.2028], ["Ga", "4i", 0.1161, 0, 0.6755], ["Ga", "4i", 0.2805, 0, 0.9189]], "relaxed_in": "r²SCAN", "starting_structure": "a calculated one from the Alexandria database"}, "ground_state": {"method": "r²SCAN", "program": "our DFT code", "energy_above_hull_meV_per_atom": 115, "magnetic_order": "antiferromagnetic"}, "notes_on_the_results": {"notes": ["The remaining notes are on the crystal's structure and ground state.", "Only some starts reach its moments, and DFT often gives such a metal moments that the real one lacks, so this one's may not be real."]}, "run_times": {"this_property": ["Our DFT code, r²SCAN single point with Bader charges, 2 runs (9 atoms, 384 k-points, spin-polarised): 2.5 to 3.0 min each on 16 vCPUs (Intel Xeon)."]}}